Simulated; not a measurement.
{"formula": "C6H3ClF3NO", "space_group": "P2_1/c", "property": "orbital make-up of the electronic states", "method": {"name": "r²SCAN+rVV10, with Löwdin's projections of the states", "program": "our DFT code", "known_error": "In our tests on 61 crystals, our DFT code and VASP agreed within 0.05 eV on a centre and 1 point on a share nine times in ten, but another choice of orbitals often changes a share by 10 to 60% of itself, and typically moves a centre by 0.1 eV, or by 0.3 for an early metal's d and 0.7 for a metal's p."}, "notes": ["Our DFT code projects the states on free atoms' orbitals, made orthogonal by Löwdin's method, and our own script averages over energy, so counts and shares are approximate.", "A shell's centre is the mean energy of the middle 80% of its filled states, over all its element's atoms, and its marks are the means around their 10% and 90% points. Its count includes its share of the bonds, so a formally empty shell has one too.", "Energies are from the valence-band top, and states are counted down to −12 eV. A shell may have gaps between its marks, so its centre is a mean and needn't be a level. Weight in a distant band can pull a mark far out, and the centre too.", "The shares of the highest filled and the lowest empty state are means over any states that are degenerate with them. Those within 0.3 eV can differ, since a flatter band nearby can outweigh that state.", "The rest of the states lies in shells that aren't named, such as most elements' outer s, or in no orbital, as between the atoms.", "The remaining notes are on the crystal's structure and ground state.", "In a crystal of molecules, the gap in r²SCAN+rVV10 was typically 35 to 45% narrower than by G₀W₀ in our tests."], "caution": "Some of these results are doubtful; see the notes after them.", "values": {"filled_shells": {"C 2p": {"electrons_per_atom": 2.3, "centre_eV": -5.99, "lower_mark_eV": -10.4, "upper_mark_eV": -1.5}, "H 1s": {"electrons_per_atom": 0.6, "centre_eV": -6.92, "lower_mark_eV": -11.0, "upper_mark_eV": -4.2}, "O 2p": {"electrons_per_atom": 4.7, "centre_eV": -3.1, "lower_mark_eV": -6.8, "upper_mark_eV": -0.7}, "N 2p": {"electrons_per_atom": 3.5, "centre_eV": -6.28, "lower_mark_eV": -10.9, "upper_mark_eV": -1.6}, "Cl 3p": {"electrons_per_atom": 5.0, "centre_eV": -3.25, "lower_mark_eV": -6.6, "upper_mark_eV": -1.4}, "F 2p": {"electrons_per_atom": 5.1, "centre_eV": -6.05, "lower_mark_eV": -9.6, "upper_mark_eV": -4.2}}, "shares_within_0.3_eV_of_the_valence_band_top_percent": {"C 2p": 54, "O 2p": 22, "Cl 3p": 14, "N 2p": 7, "F 2p": 2, "the rest": 2}, "shares_within_0.3_eV_of_the_conduction_band_bottom_percent": {"C 2p": 74, "N 2p": 15, "O 2p": 3, "Cl 3p": 2, "the rest": 5}, "shares_of_the_highest_filled_state_percent": {"C 2p": 54, "O 2p": 20, "Cl 3p": 16, "N 2p": 6, "F 2p": 2, "the rest": 2}, "shares_of_the_lowest_empty_state_percent": {"C 2p": 70, "N 2p": 16, "O 2p": 6, "Cl 3p": 2, "the rest": 5}}, "structure": {"cell": {"a": 10.637, "b": 8.342, "c": 7.792, "beta": 101.7}, "sites": [["C", "4e", 0.0925, 0.1161, 0.3733], ["C", "4e", 0.1954, 0.1961, 0.4914], ["C", "4e", 0.2001, 0.6328, 0.9731], ["C", "4e", 0.2925, 0.1134, 0.5955], ["C", "4e", 0.2953, 0.5554, 0.0867], ["C", "4e", 0.4033, 0.6459, 0.1953], ["H", "4e", 0.0374, 0.615, 0.7885], ["H", "4e", 0.1945, 0.7613, 0.9561], ["H", "4e", 0.367, 0.1773, 0.6847], ["O", "4e", 0.0006, 0.6817, 0.2211], ["N", "4e", 0.1049, 0.5487, 0.8729], ["Cl", "4e", 0.1886, 0.0981, 0.9941], ["F", "4e", 0.3787, 0.696, 0.7001], ["F", "4e", 0.4313, 0.5934, 0.3621], ["F", "4e", 0.4865, 0.1313, 0.366]], "relaxed_in": "r²SCAN+rVV10", "starting_structure": "a measured one from the Crystallography Open Database"}, "ground_state": {"method": "r²SCAN+rVV10", "program": "our DFT code", "energy_above_hull_meV_per_atom": 199, "magnetic_order": "none"}, "notes_on_the_results": {"notes": ["What a shell has below the lowest energy that is counted, as in the 2s bands of N, O and F, is left out, so its count can be short. That limit may run through a band here, so the marks and centres of C 2p, H 1s and N 2p may depend on it.", "The remaining notes are on the crystal's structure and ground state.", "Its volume ends 6% smaller than in the measured structure from which it began. The calculation leaves out thermal and zero-point expansion."]}, "run_times": {"this_property": ["Our DFT code, r²SCAN+rVV10 single point with density of states (60 atoms, 36 k-points, 336-point k-mesh for the density of states): 83 s on 16 vCPUs (AMD EPYC)."]}}